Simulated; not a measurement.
{"formula": "CaGe3", "space_group": "I4/mmm", "property": "electric field gradients and quadrupole couplings", "method": {"name": "r²SCAN", "program": "dft", "known_error": "In our tests on 74 crystals, 83 quadrupole couplings of various elements lay typically 10% from the measured ones, and within 25% four times in five, though small ones can be far off."}, "notes": ["The gradients are for atoms at rest. Vzz is the tensor's principal value of largest size. A coupling is the size of eQVzz/h, for the isotope's tabulated quadrupole moment Q (Stone, IAEA, INDC(NDS)-0833, 2021). A site's number counts its element's sites in the structure's order."], "caution": "Some of these results are doubtful; see the notes after them.", "structure": {"cell": {"a": 7.673, "c": 11.296}, "sites": [["Ca", "4d", 0, 0.5, 0.25], ["Ca", "4e", 0, 0, 0.1671], ["Ge", "8i", 0.3337, 0, 0], ["Ge", "16m", 0.1822, 0.1822, 0.3862]], "relaxed_in": "r²SCAN", "starting_structure": "a calculated one from the Materials Project"}, "values": {"sites": {"Ca1": {"Vzz_1e21_V_per_m2": -1.32, "asymmetry": 0.0, "Vzz_axis": "along c", "isotope": "43Ca", "quadrupole_coupling_size_MHz": 1.3, "highest_NQR_line_MHz": 0.279}, "Ca2": {"Vzz_1e21_V_per_m2": -0.62, "asymmetry": 0.0, "Vzz_axis": "along c", "isotope": "43Ca", "quadrupole_coupling_size_MHz": 0.61, "highest_NQR_line_MHz": 0.131}, "Ge1": {"Vzz_1e21_V_per_m2": 10.5, "asymmetry": 0.26, "isotope": "73Ge", "quadrupole_coupling_size_MHz": 49.9, "highest_NQR_line_MHz": 8.28}, "Ge2": {"Vzz_1e21_V_per_m2": 3.94, "asymmetry": 0.84, "isotope": "73Ge", "quadrupole_coupling_size_MHz": 18.7, "highest_NQR_line_MHz": 2.93}}}, "ground_state": {"method": "r²SCAN", "program": "dft", "energy_above_hull_meV_per_atom": 164, "magnetic_order": "none"}, "notes_on_the_results": {"notes": ["At Ca2, a coarser mesh of k-points changes the gradient by 20%.", "At Ge1 and Ge2, a coarser mesh of k-points may change the gradient by up to a quarter, or by 0.04 × 10²¹ V/m² where it is small.", "Where the asymmetry is near 1, Vzz's sign and axis say little.", "The remaining notes are on the crystal's structure and ground state.", "Learned potentials relaxed some other structures of this formula and put them higher, and DFT didn't calculate them, so one may still be lower."]}, "run_times": {"this_property": ["r²SCAN single point with electric field gradients, 2 runs (16 atoms): 11 s (7×7×7 k-mesh) and 13 s (600 k-points) on 16 vCPUs (AMD EPYC)."]}}